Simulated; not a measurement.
{"formula": "TiCoPdGa", "space_group": "F-43m", "property": "magnetic ground state among collinear orders", "method": {"name": "r²SCAN", "program": "dft", "known_error": "On metals of V to Ni other than oxides and halides in our tests, it told rightly whether a magnet has a net moment or is an antiferromagnet in 82 of 96, made strong magnets' net moments 14% too large on average, and gave moments to 13 of 22 that have no magnetic order. Its competing phases and elements may have used any of our builds. Put on one zero, their energies agreed within 0.13 meV per atom in nine of ten, but about one magnetic run in fifty ended in another state."}, "notes": ["The moments are spins alone, and a site's is that within a sphere whose radius is about 0.4 of its atom's shortest bond.", "r²SCAN puts the magnetic metals Cr, Fe and Co too low in energy beside many of their compounds, so one that has been made can seem unstable, most of all where that element is among its competing phases.", "Plain r²SCAN's moments in the antiferromagnetic metals that we tested were about right where the measured ones are large, but 1 to 2 μB too high where those are about 2 μB or less. Plain r²SCAN also gives moments, small or large, to many metals that have no magnetic order."], "caution": "Some of these results are doubtful; see the notes after them.", "values": {"magnetic_order": "antiferromagnetic", "kind_of_order_is_decided_in_this_method": true, "net_moment_μB_per_formula_unit": 0.0, "site_moments_μB": {"Co": [1.67, -1.67]}, "list_of_orders": [{"order": "the ground state's order (spins opposed in 2/3 of the Co–Co pairs at 4.28 Å and none at 6.05 Å)", "energy_meV_per_magnetic_atom": -18.7}, {"order": "spins opposed in 2/3 of the Co–Co pairs at 4.28 Å and 1/3 at 6.05 Å", "energy_meV_per_magnetic_atom": -11.5}, {"order": "parallel spins", "energy_meV_per_magnetic_atom": 0}, {"order": "spins opposed in half of the Co–Co pairs at 4.28 Å and all at 6.05 Å", "energy_meV_per_magnetic_atom": 1.0}]}, "structure": {"cell": {"a": 6.053}, "sites": [["Ti", "4a", 0, 0, 0], ["Co", "4c", 0.25, 0.25, 0.25], ["Pd", "4d", 0.75, 0.75, 0.75], ["Ga", "4b", 0.5, 0.5, 0.5]], "relaxed_in": "r²SCAN", "starting_structure": "a calculated one from the Open Quantum Materials Database"}, "ground_state": {"method": "r²SCAN", "program": "dft", "energy_above_hull_meV_per_atom": 37}, "notes_on_the_results": {"notes": ["By their coarse meshes of k-points, the list's energies can be several meV off.", "Spins are opposed in 2/3 of the Co–Co pairs at 4.28 Å and in none at 6.05 Å. The spins form alternating (100) layers, 3.0 Å apart.", "This is the lowest state found from five collinear starts. The list's distances and energies, per Co, are from rougher runs with fewer k-points, on the structure relaxed from parallel spins. With the two compared states relaxed and with the full k-points, this state lies 22 meV per Co below parallel spins. The list leaves out the state without moments, which lies at +442.", "In its magnetic order, a distortion strains the crystal by up to 0.4%, which is averaged out in the structure that is given."]}}